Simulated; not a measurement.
{"formula": "ZnS", "space_group": "P6_3mc", "property": "surface energy and band edges", "of": {"face": "(1 1 -2 0)", "termination": "ZnS, with ZnS at 1.91 Å beneath it as cut"}, "method": {"name": "r²SCAN on a slab", "program": "dft", "known_error": "In our r²SCAN tests on ten faces, ionisation energies were 0.8 eV too low on average and up to 1.7 (MgO and ZnO), and seven faces' affinities 0.4 eV off on average and up to 1.2; the surface energy is untested."}, "notes": ["The cut breaks 9.7 Zn–S (2.33 to 2.34 Å) bonds per nm², for the two new faces together.", "The slab is bare and stoichiometric. A learned potential (PET-OMat) chose its cut and starting positions, from which r²SCAN relaxed it, with its middle held. A reconstruction may have been missed.", "The remaining notes are on the crystal's structure and ground state.", "The gap in r²SCAN is typically 20 to 30% too narrow, by our tests."], "values": {"surface_energy_J_per_m2": 0.54, "ionisation_energy_eV": 6.33, "electron_affinity_eV": 3.62, "gap_at_face_eV": 2.71, "tensile_surface_stress_averaged_over_directions_N_per_m": 0.2, "outer_atoms_move_out_from_slab_middle_A": {"Zn": -0.43, "S": 0.12}}, "measured": ["Measured on ZnS (phase not stated): electron affinity 3.8 eV.", "Measured on ZnS (phase not stated): electron affinity 3.82 eV (300 K).", "Measured on ZnS (zincblende, F-43m): electron affinity 3.9 eV.", "Measured on ZnS (phase not stated): ionisation energy 7.5 eV (photothreshold).", "Measured on ZnS (phase not stated): ionisation energy 7.5 eV.", "Measured on ZnS (phase not stated): ionisation energy 7.6 eV."], "structure": {"cell": {"a": 3.811, "c": 49.799}, "sites": [["Zn", "2a", 0, 0, 0], ["Zn", "2a", 0, 0, 0.1252], ["Zn", "2a", 0, 0, 0.3126], ["Zn", "2b", "1/3", "2/3", 0.0626], ["Zn", "2b", "1/3", "2/3", 0.2501], ["Zn", "2b", "1/3", "2/3", 0.4375], ["Zn", "2b", "1/3", "2/3", 0.6876], ["Zn", "2b", "1/3", "2/3", 0.875], ["S", "2a", 0, 0, 0.0469], ["S", "2a", 0, 0, 0.172], ["S", "2a", 0, 0, 0.3594], ["S", "2b", "1/3", "2/3", 0.1095], ["S", "2b", "1/3", "2/3", 0.297], ["S", "2b", "1/3", "2/3", 0.4844], ["S", "2b", "1/3", "2/3", 0.7345], ["S", "2b", "1/3", "2/3", 0.9219]], "relaxed_in": "r²SCAN", "starting_structure": "a measured one from the Crystallography Open Database", "slab": {"atoms": 288, "thickness_A": 17.1, "surface_cell": {"a": 6.6, "b": 49.8, "gamma": 90.0}}}, "ground_state": {"method": "r²SCAN", "program": "dft", "energy_above_hull_meV_per_atom": 0, "magnetic_order": "none"}, "notes_on_the_results": {"notes": ["A calculation of the band edges in HSE06 failed."]}, "run_times": {"this_property": ["The learned potential PET-OMat, first guess at the structure, which DFT may not use (32 atoms): 7 s on 4 vCPUs (AMD EPYC).", "The learned potential PET-OMat, screening and relaxations of candidate slabs, 5 runs: from 14 s (at most 128 atoms) to 4.1 min (at most 200 atoms, 5 faces) on 16 vCPUs, summing to 11 min.", "r²SCAN relaxation in a fixed cell, 3 runs (cell with vacuum): from 2.7 min (128 atoms, 5 k-points, 5 steps) to 8.2 min (192 atoms, 6 k-points, 7 steps) on 16 vCPUs (AMD EPYC), summing to 15 min.", "r²SCAN relaxation in a fixed cell, 2 runs (288 atoms, 3 k-points, cell with vacuum, 5 steps): 4.9 to 6.1 min each on 32 vCPUs (AMD EPYC).", "r²SCAN relaxation in a fixed cell (192 atoms, 3 k-points, cell with vacuum, 4 steps): 10 s on one H100 GPU.", "r²SCAN single point (192 atoms, 4 k-points, cell with vacuum): 8 s on one H100 GPU.", "r²SCAN single point, 2 runs (32 atoms, 52 k-points): 54 s to 1.8 min each on 4 vCPUs.", "r²SCAN single point, 11 runs: from 48 s (32 atoms, 88 k-points) to 14 min (288 atoms, 4 k-points, cell with vacuum) on 16 vCPUs (AMD EPYC), summing to 48 min.", "r²SCAN single point, 4 runs (288 atoms, cell with vacuum): from 6.8 min (5 k-points) to 1.9 h (18 k-points) on 32 vCPUs, summing to 3.2 h.", "r²SCAN single point with band energies, 2 runs (288 atoms, cell with vacuum): 14 min (4 k-points, bands at 10 k-points) and 18 min (5 k-points, bands at 11 k-points) on 32 vCPUs (AMD EPYC).", "r²SCAN single point with band energies (32 atoms, 36 k-points, bands at 1 k-point): 32 s on 4 vCPUs (AMD EPYC).", "r²SCAN single point with band energies (192 atoms, 8 k-points, bands at 15 k-points, cell with vacuum): 18 min on 16 vCPUs (AMD EPYC).", "HSE06 single point (32 atoms, 36 k-points): 49 s on 32 vCPUs (AMD EPYC).", "HSE06 single point, out of memory, 2 runs (192 atoms, cell with vacuum): 24 s (2 k-points) and 42 s (3 k-points) on 16 vCPUs (AMD EPYC).", "HSE06 single point (128 atoms, 5 k-points, cell with vacuum): 5.2 h on 32 vCPUs (Intel Xeon).", "Together these used 316 vCPU-hours and 17 s of an H100.", "These runs were for 4 cuts of its faces together."]}}